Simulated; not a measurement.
{"formula": "Ba3WN4", "space_group": "Pbca", "property": "refractive index and optical absorption", "method": {"name": "r²SCAN by independent particles, moved to HSE06's gap, without excitons, local fields, phonons or spin–orbit coupling", "program": "dft", "known_error": "In our tests on 54 crystals with direct gaps over 1.2 eV, it missed the refractive index measured below the gap by 3% on average, while Abbe numbers were about a quarter too high, and absorption near the edge was often only half the measured."}, "notes": ["If p, d or f levels of W form a band edge, spin–orbit coupling mixes them, which can brighten a weak or forbidden transition, though not one that parity forbids, and can shrink the spread between polarisations.", "The onsets share the error of HSE06's gap. In our tests on 150 semiconductors to which it gave 1 to 4 eV, HSE06 missed the measured gap by 0.3 eV on average, and was up to about 1 eV too narrow in ionic ones.", "Coordinates of k are in the reciprocal axes of the conventional cell.", "The remaining notes are on the crystal's structure and ground state.", "The gap in r²SCAN is typically 20 to 30% too narrow, by our tests."], "structure": {"cell": {"a": 10.433, "b": 12.2, "c": 10.902}, "sites": [["Ba", "8c", 0.0319, 0.1051, 0.1249], ["Ba", "8c", 0.1251, 0.6432, 0.0294], ["Ba", "8c", 0.1994, 0.1196, 0.7216], ["W", "8c", 0.1982, 0.1142, 0.4038], ["N", "8c", 0.0731, 0.0161, 0.3472], ["N", "8c", 0.1207, 0.2192, 0.5034], ["N", "8c", 0.1894, 0.5368, 0.506], ["N", "8c", 0.2111, 0.6779, 0.2727]], "relaxed_in": "r²SCAN", "starting_structure": "a calculated one from the Materials Project"}, "values": {"refractive_index_at_long_wavelengths": 2.28, "electronic_permittivity": 5.21, "refractive_index_at_589_nm": 2.41, "refractive_index_at_589_nm_by_polarisation": {"along a": 2.37, "along b": 2.41, "along c": 2.44}, "birefringence_at_long_wavelengths": 0.054, "birefringence_at_589_nm": 0.065, "abbe_number": 12, "onset_of_direct_absorption_at_1_per_μm_eV": 3.04, "onset_above_band_gap_eV": 0.12, "onset_of_direct_absorption_at_10_per_μm_eV": 3.37, "direct_absorption_at_589_nm_per_μm": 0, "efficiency_of_an_ideal_solar_cell_0.5_μm_thick_by_direct_absorption_percent": 4.2}, "ground_state": {"method": "r²SCAN", "program": "dft", "energy_above_hull_meV_per_atom": 0, "magnetic_order": "none"}, "notes_on_the_results": {"notes": ["Every transition is moved up by 0.66 eV, which makes the least direct gap 2.93 eV, as in HSE06. That is also its band gap.", "The transition across r²SCAN's least direct gap, at a point near k = (0, 0.22, 0), is weak: its Kane energy 2|p|²/m is 0.02 eV, as a mean over polarisations (0.03 along a, 0.04 along b and 0.00 along c). That is summed over the 2 transitions within about 0.03 eV of the lowest. The first transition at that point whose mean Kane energy is 1 eV or more lies 1.42 eV higher.", "Some polarisation reaches 1 per μm at 3.02 eV, and at 3.10 eV all of them do, a spread of 0.09 eV. By axis, it is first reached at 3.10 eV along a, 3.02 eV along b and 3.05 eV along c.", "Up to 10 eV, the mean ε₂, smoothed by 0.1 eV, has a peak of 6.1 at 6.7 eV.", "Sunlight (AM1.5G) offers 2.3 mA/cm² above the band gap of 2.93 eV, of which a film 500 nm thick on a mirror, with no reflection at its front, absorbs 1.7. With only the radiative loss of a perfect absorber with that gap, a film's efficiency would be 4.2%."]}, "run_times": {"this_property": ["HSE06 single point with band energies (64 atoms, 4 k-points, bands at 7 k-points): 3.0 min on 32 vCPUs (AMD EPYC).", "r²SCAN single point with independent-particle optics (64 atoms, 3×3×3 k-mesh, 419 empty bands, k·p interpolation between the k-points): 27 min on 32 vCPUs (AMD EPYC).", "r²SCAN single point with independent-particle optics (64 atoms, 3×3×3 k-mesh, 1 k-point for the optics, 264 empty bands): 8 s on one H100 GPU.", "Together these used 16 vCPU-hours and 8 s of an H100."]}}